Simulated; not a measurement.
{"title": "Diffusion of Ru through β-W, as an interstitial", "series": ["Guests in β-W, between the sites", "Ru in elemental metals, between the sites"], "method": "Plane-wave PAW DFT in our DFT code, in a neutral periodic cell of the ideal crystal, of fixed size, at 0 K, with no zero-point energy or spin–orbit coupling. The learned potential PET-OMat-S 1.0 proposed starting structures, and gives none of the values. r²SCAN relaxed them with quicker settings: a 2×2×2 k-mesh, a smearing of 0.2 eV, coarser grids, larger cores for a host's late metals, and plane waves that fade out around 390 eV. r²SCAN's energies are single points at those structures, on a 5×5×5 mesh (interpolated from a coarser one) with that cutoff at 450 eV and a search for lower electronic and magnetic states, and are extrapolated from a smearing of 0.1 eV to none. PBEsol, RPBE and optB86b-vdW gave single points on the coarse mesh, with spin only where r²SCAN has moments and with those structures stretched to each one's own lattice, and take r²SCAN's correction for the mesh.", "search": "The potential found 6 forms and tried 18 paths between them. r²SCAN then made 10 relaxations, screened the saddles that could matter by single points, and made 5 climbing-image elastic bands, from bent starts. No saddle's vibrations were calculated. The search lets the guest push out a host atom that stays near, but adds no other defect to the ideal crystal. This is diffusion through the perfect lattice, while in a real film grain boundaries are often much faster.", "definitions": "The migration barrier is the highest saddle of the lowest path found on which the guest can travel without end, over the defect's lowest form. The highest saddle over the guest's own element is the solution energy plus the barrier. The guest comes from hexagonal close-packed Ru. A relaxation volume is by how much the defect would swell a free crystal, and directions are on the conventional cell's three axes.", "known_errors": "Against measurements, the main method's activation energies, by the lower of both routes, were 24% off on average (0.28 eV, and at worst 56% too low, for Ni in Zr) for 5 fast diffusers in Ti and Zr. Differences between guests in one host were off by 0.26 eV, which is 26% of their mean size, and 6 of the 6 over 0.3 eV had the right sign. That misses our mark for the values. The barrier wasn't checked apart from the other terms. In tests, a final mesh 1.6 times as dense moved 9 barriers by 0.01 eV on average (0.4% of their size, and 0.03 eV at most), and 21 vacancies' formation energies by 0.03 eV on average (1.4% of their size, and 0.13 eV at most). Cells of twice the size moved 14 barriers by 0.09 eV on average (3.0% of their size, and 0.39 eV at most), and 12 vacancies' formation energies by 0.07 eV on average (2.3% of their size, and 0.29 eV at most). VASP in our DFT code's place moved 7 barriers by 0.01 eV on average (0.3% of their size, and 0.02 eV at most), and 4 vacancies' formation energies by 0.01 eV on average (0.3% of their size, and 0.02 eV at most). The search can miss a lower path or form. Of 53 routes that a test searched again, twice as hard and with other potentials, 4 ended with a saddle or a resting form over 0.1 eV lower, and 2 with one that much higher, by up to 23% of the barrier. ", "host": {"name": "β-W", "structure": "A15 (the β phase)", "space_group": "Pm-3n (223)", "r²SCAN lattice constants, Å": [5.054, 5.054, 5.054], "r²SCAN bulk modulus, GPa": 314, "supercell": "128 sites, at least 14.29 Å from their images"}, "values": {"migration barrier, eV": {"r²SCAN": 0.65, "PBEsol": 0.58, "RPBE": 0.61, "optB86b-vdW": 0.58}, "solution energy, eV": {"r²SCAN": 6.9, "PBEsol": 6.79, "RPBE": 6.45, "optB86b-vdW": 6.58}, "highest saddle over the guest's own element, eV": {"r²SCAN": 7.55, "PBEsol": 7.37, "RPBE": 7.07, "optB86b-vdW": 7.16}, "highest saddle over the guest on a host's site, eV": {"r²SCAN": 7.57, "PBEsol": 7.4, "RPBE": 7.08, "optB86b-vdW": 7.18}, "directions": "That barrier is for travel in all three dimensions.", "agreement": "r²SCAN, PBEsol, RPBE and optB86b-vdW put the migration barrier from 0.58 to 0.65 eV, a spread of 11% of r²SCAN's value."}, "rates": {"about": "Each is log₁₀ of a rate in s⁻¹, as ν exp(−E/kT) with that functional's energy. ν is 4.3 THz, the frequency in a sine-shaped well of the limiting hop's r²SCAN height, length and mass. That leaves out the entropy and the number of equivalent hops, which can add two or more decades, and an error of 0.1 eV is 0.75 decades at 400 °C.", "one interstitial's passages over the highest saddle": {"100 °C": {"r²SCAN": 3.9, "PBEsol": 4.8, "RPBE": 4.3, "optB86b-vdW": 4.8}, "400 °C": {"r²SCAN": 7.8, "PBEsol": 8.3, "RPBE": 8.0, "optB86b-vdW": 8.3}, "800 °C": {"r²SCAN": 9.6, "PBEsol": 9.9, "RPBE": 9.8, "optB86b-vdW": 9.9}}}, "the lowest form, in r²SCAN": {"form": "The guest lies off the sites, 1.78 Å from the nearest.", "guest's nearest atoms' distances, Å": {"W": [2.32, 2.32, 2.32, 2.36, 2.36]}, "guest's Bader charge, e": -1.07, "guest's Bader volume, Å³": 15.4, "guest's moment, μB": 0.0, "relaxation volume, Å³": 21.4, "atoms around the guest (x y z from it, Å)": "W 1.64 -0.01 1.64; W -0.01 1.64 -1.64; W -1.64 -1.64 0.00; W 1.36 -1.37 -1.36; W -1.37 1.36 1.36; W 2.52 1.26 -1.30; W 1.26 2.52 1.30; W 1.29 -2.53 1.26; W -2.53 1.29 -1.26; W -1.27 -1.30 -2.52; W -1.30 -1.27 2.52"}, "the highest saddle, in r²SCAN": {"on a hop in which": "the guest moves 1.28 Å", "guest's nearest atoms' distances, Å": {"W": [2.18, 2.29, 2.39, 2.59, 2.61, 2.67, 2.81]}, "guest's Bader charge, e": -1.01, "guest's Bader volume, Å³": 15.2, "guest's moment, μB": 0.0, "relaxation volume, Å³": 21.1, "atoms around the guest (x y z from it, Å)": "W 2.07 0.70 0.03; W -1.69 0.45 -1.48; W -1.63 -0.92 1.49; W -0.15 -2.20 -1.35; W -1.48 1.69 1.32; W 1.14 -2.07 1.25; W 1.17 0.46 -2.52; W 1.17 0.45 2.55; W -0.11 2.92 -1.26; W 1.18 2.97 1.27; W 2.43 -2.08 -1.27"}, "path": {"about": "Energies here are r²SCAN's with the quicker settings, over form A, which is the lowest with the final ones. These hops can be repeated without end, and each round advances the guest by 2.53 Å along [1 0 0] on average.", "forms": {"A": {"energy, eV": 0.0, "form": "The guest lies off the sites, 1.78 Å from the nearest."}, "B": {"energy, eV": 0.58, "form": "The guest lies off the sites, 1.19 Å from the nearest. Empty or shared site: W (1.2 Å from the guest). An atom of W lies off the sites, 2.16 Å from the guest."}}, "hops": [{"from": "A", "to": "B", "in which": "the guest moves 1.28 Å", "top, eV": 0.65}, {"from": "B", "to": "A", "in which": "the guest moves 1.28 Å", "top, eV": 0.65}]}, "run_times": ["r²SCAN relaxation of the perfect supercell, in our DFT code (128 atoms): 149 s on 16 vCPUs (AMD EPYC).", "r²SCAN single points at the full cutoff, on the fine mesh with a search for lower electronic states, and on the coarse mesh, in our DFT code, 4 runs (128 to 129 atoms): 1,072 to 2,051 s each on 16 vCPUs (AMD EPYC).", "single points in PBEsol, RPBE, optB86b-vdW, in our DFT code, 2 runs (128 to 129 atoms): 197 to 926 s each on 8 vCPUs (AMD EPYC).", "relaxations of a reference crystal or molecule in each functional, in our DFT code, 6 runs (1 to 8 atoms): 5 to 18 s each on 8 vCPUs (AMD EPYC).", "a search for forms and paths with the learned potential PET-OMat-S 1.0, which only proposes structures (129 atoms): 455 s on 8 vCPUs (Intel Xeon).", "a stretch of the search for the lowest path, which is many r²SCAN relaxations and elastic bands, in our DFT code, 4 runs (129 atoms): 3 to 3,246 s each on 16 vCPUs (AMD EPYC)."]}